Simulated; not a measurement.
{"formula": "InPO4·H2O", "space_group": "P-1", "property": "Seebeck coefficient against doping and temperature", "of": {"carriers": "electrons"}, "method": {"name": "Boltzmann equation at a constant relaxation time, on r²SCAN's bands with spin–orbit coupling", "program": "The DFT code and BoltzTraP2 26.3.1", "known_error": "In our only tests with gaps over 1 eV in r²SCAN, on three oxides and TiCoSb, whose gaps reach 2.2 eV, it fell short of all 14 measured coefficients, typically by a third."}, "notes": ["BoltzTraP2 interpolated the bands from 298 k-points that symmetry leaves distinct, and misses further points near the edges by about 1 meV.", "Each mass is that of one parabolic band with as many electrons and the same conductivity or Seebeck coefficient.", "The values without an axis are for grains of all orientations side by side. In so low a symmetry the axes are the conductivity's principal ones, which are found anew at each doping and temperature.", "While one sign of carrier conducts, the coefficient depends on how the relaxation time changes with energy, and not on its length. The second set of values has scattering in proportion to the density of states, which in doped crystals missed measurements by more, nearly always falling short, and sometimes had the wrong sign.", "The highest power factor is sought among the dopings of 10¹⁷ to 10²¹ per cm³ that give the coefficient the carriers' own sign, and leave the Fermi level within 0.5 eV of the gap.", "Doping only moves the Fermi level in the static crystal's bands, which is crude at 10²¹ per cm³. Phonon drag and polarons are left out, and whether the crystal can be so doped or so heated isn't calculated.", "The remaining notes are on the crystal's structure and ground state.", "The gap in r²SCAN is typically 20 to 30% too narrow, by our tests."], "caution": "Some of these results are doubtful; see the notes after them.", "structure": {"cell": {"a": 5.453, "b": 5.531, "c": 6.563, "alpha": 97.44, "beta": 94.6, "gamma": 107.34}, "sites": [["In", "2i", 0.1404, 0.232, 0.2204], ["H", "2i", 0.4072, 0.8532, 0.2537], ["H", "2i", 0.4161, 0.8735, 0.7868], ["P", "2i", 0.2316, 0.3762, 0.7447], ["O", "2i", 0.0839, 0.271, 0.5307], ["O", "2i", 0.1392, 0.1604, 0.8816], ["O", "2i", 0.1714, 0.618, 0.8413], ["O", "2i", 0.4232, 0.0365, 0.2651], ["O", "2i", 0.4733, 0.5645, 0.2507]], "relaxed_in": "r²SCAN", "starting_structure": "a measured one from the Crystallography Open Database"}, "values": {"net_doping_per_cm3": [1e+18, 1e+19, 1e+20, 1e+21], "seebeck_coefficient_microvolt_per_K": {"300 K": [-395, -205, -64, null], "600 K": [-485, -290, -118, null], "900 K": [-539, -342, -160, null]}, "seebeck_coefficient_with_scattering_by_density_of_states_microvolt_per_K": {"300 K": [-346, -162, -41, null], "600 K": [-436, -243, -81, null], "900 K": [-488, -292, -116, null]}, "seebeck_coefficient_by_axis_microvolt_per_K": {"best conducting": {"300 K": [-395, -205, -65, null], "600 K": [-486, -290, -119, null], "900 K": [-540, -343, -160, null]}, "second": {"300 K": [-395, -205, -64, null], "600 K": [-485, -290, -118, null], "900 K": [-538, -342, -159, null]}, "third": {"300 K": [-395, -205, -64, null], "600 K": [-486, -290, -118, null], "900 K": [-539, -342, -160, null]}}, "conductivity_over_relaxation_time_1e18_per_ohm_m_s": {"300 K": [0.06, 0.59, 5.6, null], "600 K": [0.058, 0.58, 5.5, null], "900 K": [0.056, 0.56, 5.4, null]}, "conductivity_over_relaxation_time_by_axis_1e18_per_ohm_m_s": {"best conducting": {"300 K": [0.066, 0.65, 6.2, null], "600 K": [0.064, 0.63, 6.1, null], "900 K": [0.062, 0.62, 6.0, null]}, "second": {"300 K": [0.058, 0.58, 5.5, null], "600 K": [0.056, 0.56, 5.4, null], "900 K": [0.054, 0.54, 5.2, null]}, "third": {"300 K": [0.055, 0.55, 5.2, null], "600 K": [0.053, 0.53, 5.1, null], "900 K": [0.052, 0.51, 5.0, null]}}, "fermi_level_above_the_conduction_band_bottom_eV": {"300 K": [-0.05, 0.02, 0.16, null], "600 K": [-0.16, -0.04, 0.15, null], "900 K": [-0.29, -0.11, 0.12, null]}, "conductivity_mass_in_electron_masses": {"300 K": [0.47, 0.48, 0.5, null], "600 K": [0.49, 0.49, 0.51, null], "900 K": [0.5, 0.51, 0.52, null]}, "seebeck_mass_in_electron_masses": {"300 K": [0.46, 0.47, 0.47, null], "600 K": [0.47, 0.47, 0.48, null], "900 K": [0.47, 0.48, 0.48, null]}, "highest_power_factor_over_relaxation_time_1e10_W_per_m_K2_s": {"300 K": 2.8, "600 K": 7.8, "900 K": 14}, "doping_at_that_power_factor_per_cm3": {"300 K": 3e+19, "600 K": 8e+19, "900 K": 1e+20}, "seebeck_coefficient_at_that_power_factor_microvolt_per_K": {"300 K": -131, "600 K": -135, "900 K": -136}, "gap_of_these_bands_eV": 4.35}, "ground_state": {"method": "r²SCAN", "program": "dft", "energy_above_hull_meV_per_atom": 0, "magnetic_order": "none"}, "notes_on_the_results": {"notes": ["The bands have a gap of 4.35 eV, against a gap of 4.34 eV without spin–orbit coupling.", "Within 0.3 eV of their bottom, the conduction bands have minima at Γ (one valley).", "A null Seebeck coefficient at one doping is where the Fermi level would lie over 0.5 eV beyond the gap, which wasn't calculated."]}, "run_times": {"this_property": ["r²SCAN+SOC single point with band energies, 3 runs (18 atoms, 60 k-points): from 29 s (bands at 80 k-points) to 35 s (bands at 148 k-points) on 16 vCPUs (Intel Xeon), summing to 96 s.", "BoltzTraP2, band interpolation and Boltzmann transport (18 atoms, 8 bands, 298 irreducible k-points): 6 s on 4 vCPUs (AMD EPYC).", "BoltzTraP2, band interpolation and search for valleys (18 atoms, 8 bands, 298 irreducible k-points): 3 s on 4 vCPUs (AMD EPYC).", "Together these used 26 vCPU-minutes."]}}